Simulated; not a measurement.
{"title": "an adsorbed WCl₂ taking Cl from the terrace, and leaving as WCl₃, on W(110) with 1 Cl on the cell's terrace", "sort": "a metal adatom's uptake of a ligand, and its desorption", "process": "chemical etching, by neutral molecules or atoms in a vacuum, with no ions, light or solvent", "equation": "*WCl₂ + *Cl → WCl₃(g)", "notation": "A star marks an atom or group that is bound to the metal, and (g) one molecule in the gas. The adatom is written with every ligand that touches it, whether or not that also touches the terrace.", "surface": "W(110), with one W adatom as *WCl₂, and 1 further Cl on the terrace in each cell (0.9 per nm²). A learned potential relaxed 240 arrangements, and DFT 3 of the lowest that have just those ligands on the adatom, a further Cl near it and a whole terrace. The lowest that kept those ligands and the terrace in DFT is used, and another form may be lower.", "series": [{"series": "A metal's adatom takes a ligand from the terrace and desorbs (the element that it takes: Cl; the atoms of that element that it already has: 2; its other ligands, which are O atoms: 0; the atoms of that element on the cell's terrace: 1)", "what_changes": "the metal and its face", "here": "W on W(110)"}, {"series": "A metal's adatom takes a ligand from the terrace and desorbs (the metal and its face: W on W(110); the atoms of that element that it already has: 2; its other ligands, which are O atoms: 0; the atoms of that element on the cell's terrace: 1)", "what_changes": "the element that it takes", "here": "Cl"}, {"series": "A metal's adatom takes a ligand from the terrace and desorbs (the metal and its face: W on W(110); the element that it takes: Cl; its other ligands, which are O atoms: 0; the atoms of that element on the cell's terrace: 1)", "what_changes": "the atoms of that element that it already has", "here": 2}, {"series": "A metal's adatom takes a ligand from the terrace and desorbs (the metal and its face: W on W(110); the element that it takes: Cl; the atoms of that element that it already has: 2; the atoms of that element on the cell's terrace: 1)", "what_changes": "its other ligands, which are O atoms", "here": 0}, {"series": "A metal's adatom takes a ligand from the terrace and desorbs (the metal and its face: W on W(110); the element that it takes: Cl; the atoms of that element that it already has: 2; its other ligands, which are O atoms: 0)", "what_changes": "the atoms of that element on the cell's terrace", "here": 1}], "method": {"slab": "The slab was cut from the bulk crystal, with 4 atomic layers. The lowest 2 are held at the bulk's places. For this record DFT relaxed all but the 32 held atoms of the slab's 68 (W₆₅Cl₃), in a periodic cell of 10.95 by 10.95 Å at 109° (1.13 nm²) that is 22.5 Å high.", "dft": "Plane-wave PAW DFT in our DFT code, with a cutoff of 510 eV (around which the plane waves fade out), a 3×3 mesh of k-points centred on Γ, Gaussian smearing of 0.2 eV and a dipole correction. Each gas is one molecule in a box, at the same cutoff. Structures were converged on r²SCAN+rVV10's own forces, to 0.03 eV/Å unless a doubt says otherwise, by our optimiser, in which a learned potential only chooses the next point. Each energy is then a single point with a search for lower electronic states, magnetic ones included. The values in rev-vdW-DF2 and RPBE are such single points on r²SCAN+rVV10's structures, and not those methods' own minima or saddles. RPBE has no dispersion term, so can put a state that dispersion binds, as it does a large adsorbed molecule, far too high. VASP 6.6.1 repeated some of r²SCAN+rVV10's single points, with its own PAW datasets and a cutoff of 600 eV.", "search": "Paths were searched with the potential PET-MAD (PET-MAD-S 1.6, learned from r²SCAN without spin), with D3(BJ) added. From 2 choices of reacting atoms it relaxed 240 poses with the bonds half made, tried to climb from 1 of them to saddles, and drove the bonds from 78 other starts, and found 0 paths. The choices were of these sorts: with Cl pulled along the terrace; with Cl pulled off the terrace. One of the lowest paths was then tried in DFT. Each saddle has a negative curvature in DFT, and was followed down on both sides. A lower path, or another reaction altogether, may exist. Beside those counts, a second search from 20 new starts, with another learned potential, offered DFT one further path. DFT's choice at that stage came from it. A further search with the first potential set a terrace's Cl down all around the group, and pulled it in from 4 places where it came to rest. That gave no path, or none that looked clearly better, for DFT to follow. Lastly, a learned potential tried 271 hops, turns and uptakes, in search of a lower route, with any minima that the terrace's symmetry or an exchange of like atoms relates taken as one. DFT sized 1 route, by a few steps of relaxation at new minima, and across the proposed modes of new saddles. The record gives the best that DFT then followed, with each saddle converged and followed down on both sides. Not every saddle's vibrations were calculated, and at those without, only a few directions were tested for a second negative curvature.", "zero_point_terms": "They are harmonic, from the vibrations of 9 atoms at and around the reacting bonds, with all the others held.", "warnings": "The optimiser's points go through the program's interface for dynamics, which can warn of a trajectory's energy whenever the search jumps to an unrelated structure. A real change of electronic state at a given structure shows against its single point, and is then listed as a doubt."}, "known_errors": ["This sort of step hasn't been checked against measurements. In a related check of 14 measured bonds of H, O, Cl and I atoms to metals, r²SCAN+rVV10 overbound by a mean 12% (28% in the four with a halogen), where RPBE erred by 5%.", "In 25 such steps whose site and path were searched again, from other seeds and harder, the barrier moved by a mean 0.09 eV (16%). It fell by 0.1 to 0.2 eV in four, and rose by 0.1 to 0.5 eV in six. ", "Energies are electronic ones, extrapolated to no smearing, with no zero-point, thermal or entropy terms and no spin–orbit coupling. They hold for this slab and coverage, and the slab's size wasn't varied for this case.", "The adatom stands for one that a step edge, an ion or earlier etching has supplied, and the cost of making it isn't included. Real metals often etch through a thicker reacted layer, or as dimers and trimers, which weren't calculated."], "doubts": ["The leaving molecule has an open shell, for which semilocal DFT without spin–orbit coupling is less sure. That bears only on the energies to the gas."], "reacting_bonds": {"mechanism_searched": "The adatom binds one more Cl, which may also stay bound to the terrace. The path ends at the adsorbed WCl₃, if that has a minimum, and the desorption is then given only as an energy.", "bonds_to_form": ["W65–Cl68"], "bonds_free_to_break_or_stay": ["W53–Cl68", "W54–Cl68", "W58–Cl68"]}, "outcome": "4 saddles were found on the path. The step's largest rise is from intermediate 1 to the products apart. At the path's end the new ligand is on 1 terrace atom.", "values": [{"quantity": "barrier", "definition": "The energy of saddle 4 less that of intermediate 1. It's the path's largest rise from a minimum to a later saddle.", "eV": {"r²SCAN+rVV10": 1.25, "rev-vdW-DF2": 1.15, "RPBE": 0.9}, "agreement": "The slab's 2 methods with dispersion span 0.10 eV, or 8% of r²SCAN+rVV10's value.", "zero_point_term_to_add_eV": {"r²SCAN+rVV10": -0.02}}, {"quantity": "reverse barrier", "definition": "The energy of saddle 4 less that of the path's end. It's the largest such rise on the way back from the path's end, from a minimum that has the new bond, and before any clearly lower one that lacks it.", "eV": {"r²SCAN+rVV10": 0.22, "rev-vdW-DF2": 0.23, "RPBE": 0.26}, "agreement": "The slab's 2 methods with dispersion span 0.01 eV, or 5% of r²SCAN+rVV10's value.", "zero_point_term_to_add_eV": {"r²SCAN+rVV10": -0.02}}, {"quantity": "largest rise", "definition": "Each method's own largest rise from one state to a later one, between the reactants and the products, among the states that it calculated. In r²SCAN+rVV10 it's from intermediate 1 to the products apart.", "eV": {"r²SCAN+rVV10": 6.82, "rev-vdW-DF2": 6.67, "RPBE": 4.84}, "agreement": "The slab's 2 methods with dispersion span 0.15 eV, or 2% of r²SCAN+rVV10's value.", "zero_point_term_to_add_eV": {"r²SCAN+rVV10": -0.05}}, {"quantity": "reaction energy", "definition": "The energy of the products apart less that of the surface before the step. It's negative where the step releases energy. The surface after was relaxed from an earlier path's end, and may not be in its lowest form.", "eV": {"r²SCAN+rVV10": 6.78, "rev-vdW-DF2": 6.65, "RPBE": 4.82, "r²SCAN+rVV10 in VASP": 6.8}, "agreement": "The slab's 2 methods with dispersion agree on the sign, and span 0.13 eV, or 2% of r²SCAN+rVV10's value. RPBE, without dispersion, has the same sign as r²SCAN+rVV10.", "zero_point_term_to_add_eV": {"r²SCAN+rVV10": -0.04}}, {"quantity": "reaction energy before anything leaves", "definition": "The energy of the path's end less that of the surface before the step. The path's end may not be the adsorbed product's lowest form.", "eV": {"r²SCAN+rVV10": 0.99, "rev-vdW-DF2": 0.91, "RPBE": 0.63}, "agreement": "The slab's 2 methods with dispersion agree on the sign, and span 0.08 eV, or 8% of r²SCAN+rVV10's value. RPBE, without dispersion, has the same sign as r²SCAN+rVV10.", "zero_point_term_to_add_eV": {"r²SCAN+rVV10": 0.0}}, {"quantity": "desorption energy of what leaves", "definition": "The energy of the products apart less that of the path's end. It includes the surface's relaxation afterwards, and no barrier to it was searched for. The path's end may not be the adsorbed product's lowest form.", "eV": {"r²SCAN+rVV10": 5.78, "rev-vdW-DF2": 5.75, "RPBE": 4.19}, "agreement": "The slab's 2 methods with dispersion agree on the sign, and span 0.03 eV, or 1% of r²SCAN+rVV10's value. RPBE, without dispersion, has the same sign as r²SCAN+rVV10.", "zero_point_term_to_add_eV": {"r²SCAN+rVV10": -0.05}}], "rate_constants": {"about": "log₁₀ of rates in s⁻¹ over one saddle at one site, by harmonic transition-state theory. Each takes its method's energies, and r²SCAN+rVV10's quantum vibrations of the atoms that the zero-point terms cover, with those under 50 cm⁻¹ raised to that. The spread is that of the methods with dispersion. It isn't the whole error, since tunnelling, other paths, anharmonic motion and the other atoms' entropy are left out. None is given where a barrier is too low for the theory, or from a molecule that the method binds by under 3kT. They haven't been checked against measurements, and aren't rates of growth or etching.", "tables": [{"of": "From intermediate 1 over saddle 4. The products lie above this saddle, so the whole step can be far slower.", "rates": [{"celsius": 25, "log10_per_second": {"r²SCAN+rVV10": -7.9, "rev-vdW-DF2": -6.2, "RPBE": -1.9}, "spread_in_decades": 1.7}, {"celsius": 250, "log10_per_second": {"r²SCAN+rVV10": 1.2, "rev-vdW-DF2": 2.2, "RPBE": 4.6}, "spread_in_decades": 1.0}, {"celsius": 600, "log10_per_second": {"r²SCAN+rVV10": 6.0, "rev-vdW-DF2": 6.6, "RPBE": 8.1}, "spread_in_decades": 0.6}]}, {"of": "Backwards from the path's end over saddle 4.", "rates": [{"celsius": 25, "log10_per_second": {"r²SCAN+rVV10": 9.3, "rev-vdW-DF2": 9.1, "RPBE": 8.6}, "spread_in_decades": 0.2}, {"celsius": 250, "log10_per_second": {"r²SCAN+rVV10": 10.9, "rev-vdW-DF2": 10.7, "RPBE": 10.5}, "spread_in_decades": 0.2}, {"celsius": 600, "log10_per_second": {"r²SCAN+rVV10": 11.7, "rev-vdW-DF2": 11.6, "RPBE": 11.5}, "spread_in_decades": 0.1}]}]}, "notes": ["A separate search found no form of the adsorbed product that lies more than 0.05 eV below the path's end in r²SCAN+rVV10.", "rev-vdW-DF2's values are less sure, since the program warned of the path's end (density in vacuum)."], "states": {"about": "All of these are r²SCAN+rVV10's, unless a key names another method. An atom's number is its place in the cell, and a bonded neighbour is any atom within about 1.3 times the sum of the covalent radii, which at a saddle can be a mere contact. Energies count from the surface before the step, with any arriving gas far away. An imaginary wavenumber is from DFT's curvature along a direction that the optimiser's model gave, so its size is a lower limit. Atoms' moments are Hirshfeld's. Where a molecule has no bound empty level, its LUMO is a state of its box. A d band's centre is taken from 10 eV below the Fermi level to 5 eV above. The dipole is the whole cell's, and is positive where its positive end is on top.", "in_order": [{"state": "the surface before the step", "is": "a minimum", "energy_eV": 0.0, "lengths_Å": {"W65–Cl68": 4.91, "W53–Cl68": 5.16, "W54–Cl68": 6.31, "W58–Cl68": 5.17}, "bonded_neighbours_Å": {"W53": "10 W at 2.66 to 3.17", "W54": "10 W at 2.66 to 3.19", "W58": "10 W at 2.67 to 3.17", "W65": "Cl67 2.34, Cl66 2.34, W50 2.52, W61 2.53, W62 2.94, W49 2.94", "Cl68": "W51 2.48, W63 2.58, W52 2.58"}, "bader_charges_e": {"W53": -0.04, "W54": -0.07, "W58": -0.03, "W65": 0.5, "Cl68": -0.63}, "work_function_eV": 4.54, "d_band_centres_from_the_fermi_level_eV": {"W53": -0.21, "W54": -0.19, "W58": -0.22, "W65": -0.3}, "dipole_e_Å": 0.33}, {"state": "the path's start", "is": "a minimum", "energy_eV": 0.0, "lengths_Å": {"W65–Cl68": 5.59, "W53–Cl68": 4.02, "W54–Cl68": 5.78, "W58–Cl68": 6.77}, "other_bonds_since_the_reactants": "W56–Cl68 formed, and W63–Cl68 parted"}, {"state": "saddle 1", "is": "a saddle", "energy_eV": 0.16, "lengths_Å": {"W65–Cl68": 5.68, "W53–Cl68": 3.46, "W54–Cl68": 5.66, "W58–Cl68": 6.09}, "angles_deg": {"W53–Cl68–W65": 63, "W54–Cl68–W65": 45, "W58–Cl68–W65": 71}, "imaginary_wavenumber_per_cm": 55, "bonded_neighbours_Å": {"W53": "10 W at 2.64 to 3.20", "W54": "10 W at 2.67 to 3.17", "W58": "10 W at 2.67 to 3.15", "W65": "Cl67 2.33, Cl66 2.34, W50 2.52, W61 2.53, W49 2.92, W62 2.93", "Cl68": "W56 2.49, W52 2.50"}, "bader_charges_e": {"W53": -0.03, "W54": -0.06, "W58": -0.04, "W65": 0.51, "Cl68": -0.62}, "work_function_eV": 4.61, "dipole_e_Å": 0.29, "other_bonds_since_the_reactants": "W56–Cl68 formed, and W51–Cl68 and W63–Cl68 parted"}, {"state": "intermediate 1", "is": "a minimum", "energy_eV": -0.04, "lengths_Å": {"W65–Cl68": 5.31, "W53–Cl68": 2.59, "W54–Cl68": 4.76, "W58–Cl68": 5.17}, "bonded_neighbours_Å": {"W53": "Cl68 2.59, 10 W at 2.69 to 3.17", "W54": "10 W at 2.66 to 3.17", "W58": "10 W at 2.66 to 3.19", "W65": "Cl67 2.32, Cl66 2.34, W61 2.53, W50 2.53, W62 2.90, W49 2.92", "Cl68": "W56 2.44, W53 2.59, W52 2.59"}, "bader_charges_e": {"W53": 0.1, "W54": -0.06, "W58": -0.03, "W65": 0.52, "Cl68": -0.63}, "work_function_eV": 4.56, "dipole_e_Å": 0.33, "other_bonds_since_the_reactants": "W56–Cl68 formed, and W51–Cl68 and W63–Cl68 parted"}, {"state": "saddle 2", "is": "a saddle", "energy_eV": 0.51, "lengths_Å": {"W65–Cl68": 4.39, "W53–Cl68": 2.5, "W54–Cl68": 4.23, "W58–Cl68": 5.12}, "angles_deg": {"W53–Cl68–W65": 95, "W54–Cl68–W65": 62, "W58–Cl68–W65": 93}, "imaginary_wavenumber_per_cm": 87, "bonded_neighbours_Å": {"W53": "Cl68 2.50, 10 W at 2.70 to 3.22", "W54": "10 W at 2.67 to 3.17", "W58": "10 W at 2.66 to 3.18", "W65": "Cl67 2.27, Cl66 2.33, W50 2.55, W61 2.55, W62 2.91, W49 3.01", "Cl68": "W53 2.50, W52 2.50, W49 2.78"}, "bader_charges_e": {"W53": 0.08, "W54": -0.04, "W58": -0.02, "W65": 0.64, "Cl68": -0.61}, "work_function_eV": 4.82, "dipole_e_Å": 0.16, "other_bonds_since_the_reactants": "W49–Cl68 formed, and W49–Cl67, W51–Cl68 and W63–Cl68 parted"}, {"state": "intermediate 2", "is": "a minimum", "energy_eV": 0.49, "lengths_Å": {"W65–Cl68": 4.08, "W53–Cl68": 2.52, "W54–Cl68": 4.08, "W58–Cl68": 5.13}, "other_bonds_since_the_reactants": "W49–Cl68 formed, and W49–Cl67, W51–Cl68 and W63–Cl68 parted"}, {"state": "saddle 3", "is": "a saddle", "energy_eV": 0.91, "lengths_Å": {"W65–Cl68": 3.74, "W53–Cl68": 2.41, "W54–Cl68": 3.31, "W58–Cl68": 4.47}, "angles_deg": {"W53–Cl68–W65": 119, "W54–Cl68–W65": 79, "W58–Cl68–W65": 116}, "imaginary_wavenumber_per_cm": 78, "bonded_neighbours_Å": {"W53": "Cl68 2.41, 10 W at 2.69 to 3.17", "W54": "10 W at 2.66 to 3.20", "W58": "10 W at 2.66 to 3.17", "W65": "Cl67 2.28, Cl66 2.34, W61 2.53, W50 2.58, W62 2.86, W49 3.04", "Cl68": "W53 2.41, W49 2.55"}, "bader_charges_e": {"W53": 0.2, "W54": -0.02, "W58": -0.04, "W65": 0.69, "Cl68": -0.6}, "work_function_eV": 5.07, "dipole_e_Å": 0.01, "other_bonds_since_the_reactants": "W49–Cl68 formed, and W49–Cl67, W51–Cl68, W52–Cl68 and W63–Cl68 parted"}, {"state": "intermediate 3", "is": "a minimum", "energy_eV": 0.0, "lengths_Å": {"W65–Cl68": 4.91, "W53–Cl68": 2.58, "W54–Cl68": 2.48, "W58–Cl68": 2.58}, "bonded_neighbours_Å": {"W53": "Cl68 2.58, 10 W at 2.69 to 3.18", "W54": "Cl68 2.48, 10 W at 2.67 to 3.21", "W58": "Cl68 2.58, 10 W at 2.68 to 3.18", "W65": "Cl66 2.33, Cl67 2.34, W50 2.52, W61 2.53, W49 2.94, W62 2.94", "Cl68": "W54 2.48, W53 2.58, W58 2.58"}, "bader_charges_e": {"W53": 0.11, "W54": 0.14, "W58": 0.11, "W65": 0.51, "Cl68": -0.63}, "work_function_eV": 4.55, "dipole_e_Å": 0.33, "other_bonds_since_the_reactants": "W51–Cl68, W52–Cl68 and W63–Cl68 parted"}, {"state": "saddle 4", "is": "a saddle", "energy_eV": 1.21, "lengths_Å": {"W65–Cl68": 2.79, "W53–Cl68": 2.89, "W54–Cl68": 3.54, "W58–Cl68": 5.0}, "angles_deg": {"W53–Cl68–W65": 121, "W54–Cl68–W65": 85, "W58–Cl68–W65": 116}, "imaginary_wavenumber_per_cm": 110, "bonded_neighbours_Å": {"W53": "10 W at 2.70 to 3.19, Cl68 2.89", "W54": "10 W at 2.63 to 3.23", "W58": "10 W at 2.66 to 3.19", "W65": "Cl67 2.32, Cl66 2.39, Cl68 2.79, W61 2.57, W50 2.61, W49 2.83, W62 3.02", "Cl68": "W49 2.45, W65 2.79, W53 2.89"}, "bader_charges_e": {"W53": 0.05, "W54": -0.04, "W58": -0.04, "W65": 0.77, "Cl68": -0.6}, "work_function_eV": 5.39, "dipole_e_Å": -0.2, "other_bonds_since_the_reactants": "W49–Cl68 formed, and W49–Cl67, W51–Cl68, W52–Cl68 and W63–Cl68 parted"}, {"state": "the path's end", "is": "a minimum", "energy_eV": 0.99, "lengths_Å": {"W65–Cl68": 2.42, "W53–Cl68": 3.64, "W54–Cl68": 4.04, "W58–Cl68": 5.74}, "bonded_neighbours_Å": {"W53": "10 W at 2.66 to 3.16", "W54": "10 W at 2.66 to 3.17", "W58": "10 W at 2.66 to 3.16", "W65": "Cl67 2.35, Cl68 2.42, Cl66 2.42, W61 2.54, W50 2.68, W49 2.94, W62 2.94", "Cl68": "W65 2.42, W49 2.43"}, "bader_charges_e": {"W53": -0.03, "W54": -0.05, "W58": -0.04, "W65": 0.86, "Cl68": -0.57}, "work_function_eV": 5.5, "dipole_e_Å": -0.27, "other_bonds_since_the_reactants": "W49–Cl68 formed, and W49–Cl67, W51–Cl68, W52–Cl68 and W63–Cl68 parted"}, {"state": "the surface after the step", "is": "a minimum", "bonded_neighbours_Å": {"W53": "10 W at 2.68 to 3.16", "W54": "10 W at 2.68 to 3.16", "W58": "10 W at 2.68 to 3.16"}, "bader_charges_e": {"W53": -0.06, "W54": -0.06, "W58": -0.06}, "work_function_eV": 4.99, "dipole_e_Å": 0.06}, {"state": "the leaving gas", "is": "a molecule of WCl₃", "lengths_Å": {"W65–Cl68": 2.24}, "bonded_neighbours_Å": {"W65": "Cl67 2.24, Cl68 2.24, Cl66 2.24", "Cl68": "W65 2.24"}, "bader_charges_e": {"W65": 1.57, "Cl68": -0.53}, "moments_muB": {"molecule": 3.0, "W65": 2.64, "Cl66": 0.12, "Cl67": 0.12, "Cl68": 0.12}, "homo_lumo_gap_eV": {"r²SCAN+rVV10": 1.89}}]}, "structures": {"about": "Positions in Å of the reacting groups and the atoms that hold them, with the vacuum along +z. The minima and saddles are r²SCAN+rVV10's. The slab is periodic in its plane, so two bonded atoms may be printed a cell apart.", "the path's start": "W49 3.68 5.15 12.76; W50 2.75 7.77 12.67; W51 1.84 10.33 12.65; W52 4.51 2.61 12.66; W53 6.39 5.18 12.62; W54 5.49 7.74 12.64; W56 7.33 2.58 12.68; W58 -2.73 7.74 12.64; W61 0.90 5.14 12.67; W62 -0.02 7.75 12.74; W65 1.83 6.46 14.62; Cl66 0.02 7.75 15.34; Cl67 3.64 5.17 15.35; Cl68 5.81 1.72 14.58", "saddle 1": "W49 3.67 5.16 12.75; W50 2.75 7.76 12.67; W51 1.82 10.31 12.61; W52 4.53 2.60 12.69; W53 6.39 5.20 12.62; W54 5.49 7.75 12.63; W56 7.33 2.56 12.70; W58 -2.73 7.75 12.64; W61 0.90 5.14 12.67; W62 -0.02 7.75 12.75; W65 1.83 6.46 14.62; Cl66 0.01 7.74 15.34; Cl67 3.65 5.18 15.34; Cl68 5.92 2.52 14.76", "saddle 2": "W49 3.62 5.19 12.73; W50 2.76 7.75 12.70; W51 1.82 10.34 12.63; W52 4.54 2.56 12.65; W53 6.40 5.19 12.65; W54 5.49 7.74 12.64; W56 7.34 2.55 12.67; W58 -2.75 7.74 12.61; W61 0.91 5.14 12.70; W62 -0.01 7.75 12.74; W65 1.75 6.51 14.69; Cl66 -0.09 7.81 15.29; Cl67 3.09 5.56 16.25; Cl68 5.33 3.97 14.55", "saddle 3": "W49 3.61 5.18 12.75; W50 2.74 7.77 12.70; W51 1.83 10.34 12.63; W52 4.56 2.57 12.62; W53 6.42 5.13 12.68; W54 5.49 7.77 12.64; W56 7.30 2.57 12.63; W58 -2.74 7.75 12.61; W61 0.91 5.15 12.69; W62 -0.02 7.76 12.73; W65 1.67 6.51 14.68; Cl66 -0.15 7.86 15.27; Cl67 2.55 5.62 16.58; Cl68 5.18 5.24 14.75", "saddle 4": "W49 3.59 5.18 12.68; W50 2.78 7.81 12.64; W51 1.83 10.35 12.63; W52 4.56 2.56 12.62; W53 6.36 5.15 12.69; W54 5.51 7.78 12.62; W56 7.29 2.58 12.65; W58 -2.72 7.74 12.63; W61 0.91 5.13 12.69; W62 0.05 7.72 12.79; W65 1.99 6.38 14.67; Cl66 0.08 7.70 15.25; Cl67 1.99 5.67 16.88; Cl68 4.54 5.28 14.93", "the path's end": "W49 3.63 5.20 12.77; W50 2.76 7.78 12.67; W51 1.83 10.35 12.63; W52 4.56 2.58 12.63; W53 6.39 5.16 12.63; W54 5.50 7.75 12.63; W56 7.30 2.59 12.64; W58 -2.73 7.75 12.63; W61 0.88 5.12 12.68; W62 0.04 7.73 12.77; W65 1.76 6.36 14.72; Cl66 -0.07 7.88 15.19; Cl67 1.30 5.70 16.93; Cl68 3.80 5.14 15.19"}, "run_times": ["search for an adatom's site with the learned potential PET-MAD and D3(BJ), 2 runs (68 atoms): 507 to 509 s each on 16 vCPUs (AMD EPYC, Intel Xeon).", "r²SCAN+rVV10 relaxation in our DFT code, with the learned potential PET-MAD choosing the steps, 10 runs (64 to 68 atoms): 93 to 1,162 s each on 16 vCPUs (AMD EPYC, AMD EPYC 9755, Intel Xeon).", "r²SCAN+rVV10 single point in our DFT code, with a search for lower electronic states, 22 runs (64 to 68 atoms): 420 to 1,342 s each on 16 vCPUs (AMD EPYC, AMD EPYC 9755, Intel Xeon, Intel Xeon 6975P-C, Intel Xeon Platinum 8488C).", "r²SCAN+rVV10 relaxations of a molecule in our DFT code, from several shapes and spins (4 atoms): 916 s on 8 vCPUs (AMD EPYC).", "search for the step's paths with the learned potential PET-MAD and D3(BJ), 2 runs (68 atoms): 4,534 to 9,561 s each on 16 vCPUs (AMD EPYC).", "starts for a second search with the learned potential PET-MAD and D3(BJ), 2 runs (68 atoms): 176 to 363 s each on 8 vCPUs (AMD EPYC).", "searches for saddles and their ends with a learned potential, and not DFT, 7 runs (68 atoms): 64 to 144 s each on one shared H100.", "single points on a second search's paths with the learned potential PET-MAD and D3(BJ), 2 runs (68 atoms): 34 to 47 s each on 4 vCPUs (AMD EPYC).", "r²SCAN+rVV10 search for saddles and their ends in our DFT code, with the learned potential PET-MAD choosing the steps, 3 runs (68 atoms): 7,337 to 11,934 s each on 16 vCPUs (AMD EPYC 9755, Intel Xeon).", "search for the lowest product with the learned potential PET-MAD and D3(BJ) (68 atoms): 54 s on 16 vCPUs (Intel Xeon).", "r²SCAN+rVV10 relaxation of a molecule in our DFT code, with the learned potential PET-MAD choosing the steps, 3 runs (4 atoms): 44 to 67 s each on 8 vCPUs (AMD EPYC, Intel Xeon).", "r²SCAN+rVV10 single point of a molecule in our DFT code, with a search for lower electronic states, 3 runs (4 atoms): 43 to 64 s each on 8 vCPUs (Intel Xeon).", "rev-vdW-DF2 single point of a molecule in our DFT code, with a search for lower electronic states, 2 runs (4 atoms): 24 to 27 s each on 8 vCPUs (Intel Xeon).", "RPBE single point of a molecule in our DFT code, with a search for lower electronic states, 2 runs (4 atoms): 17 to 26 s each on 8 vCPUs (Intel Xeon).", "rev-vdW-DF2 single point in our DFT code, with a search for lower electronic states, 4 runs (64 to 68 atoms): 292 to 516 s each on 16 vCPUs (AMD EPYC, AMD EPYC 9755).", "RPBE single point in our DFT code, with a search for lower electronic states, 4 runs (64 to 68 atoms): 203 to 482 s each on 16 vCPUs (AMD EPYC, AMD EPYC 9755, Intel Xeon).", "r²SCAN+rVV10 force constants by finite differences in our DFT code, 11 runs (64 to 68 atoms): 565 to 3,096 s each on 16 vCPUs (AMD EPYC, AMD EPYC 9755, Intel Xeon, Intel Xeon 6975P-C).", "r²SCAN+rVV10 force constants by finite differences in our DFT code, 2 runs (4 atoms): 157 to 243 s each on 8 vCPUs (AMD EPYC, Intel Xeon).", "rev-vdW-DF2 single points on 4 structures in our DFT code, with a search for lower electronic states (68 atoms): 2,180 s on 16 vCPUs (Intel Xeon).", "RPBE single points on 4 structures in our DFT code, with a search for lower electronic states (68 atoms): 1,531 s on 16 vCPUs (Intel Xeon).", "search for paths from an adatom's other sides with the learned potential PET-MAD and D3(BJ) (68 atoms): 1,440 s on 16 vCPUs (AMD EPYC).", "relaxations with a learned potential, and not DFT (68 atoms): 1 s on one shared H100.", "r²SCAN+rVV10 rough relaxation of a proposed saddle across its mode in our DFT code, with the learned potential PET-MAD choosing the steps, 3 runs (68 atoms): 95 to 148 s each on 16 vCPUs (AMD EPYC 9755).", "r²SCAN+rVV10 rough relaxation of a proposed minimum in our DFT code, with the learned potential PET-MAD choosing the steps, 2 runs (68 atoms): 71 to 123 s each on 16 vCPUs (AMD EPYC 9755).", "rev-vdW-DF2 single points on 6 structures in our DFT code, with a search for lower electronic states (68 atoms): 3,530 s on 16 vCPUs (AMD EPYC 9755).", "RPBE single points on 6 structures in our DFT code, with a search for lower electronic states (68 atoms): 3,331 s on 16 vCPUs (Intel Xeon Platinum 8488C)."]}